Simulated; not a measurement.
{"formula": "Cu15ZnAl4", "space_group": "P4/mmm", "property": "plasma frequency and Fermi velocity", "method": {"name": "r²SCAN", "program": "The DFT code and BoltzTraP2 26.3.1", "known_error": "In our tests on 28 metals, its plasma frequencies missed the measured ones by 13% in the median and were mostly too high, most of all in the magnets Fe and FeSn, at 1.7 and 2.6 times the measured."}, "notes": ["BoltzTraP2 interpolated the bands from 9958 irreducible k-points. The sums over the Fermi surface are at 300 K, without spin–orbit coupling. The plasma frequency is Drude's, unscreened. All electrons are taken to have one mean free path λ, which isn't calculated. Correlations that make electrons heavier are left out."], "structure": {"cell": {"a": 3.654, "c": 18.038}, "sites": [["Cu", "1a", 0, 0, 0], ["Cu", "2e", 0, 0.5, 0.5], ["Cu", "2g", 0, 0, 0.1993], ["Cu", "2g", 0, 0, 0.3997], ["Cu", "4i", 0, 0.5, 0.0996], ["Cu", "4i", 0, 0.5, 0.2995], ["Zn", "1c", 0.5, 0.5, 0], ["Al", "2h", 0.5, 0.5, 0.1992], ["Al", "2h", 0.5, 0.5, 0.3998]], "relaxed_in": "r²SCAN", "starting_structure": "a calculated one from the Alexandria database"}, "values": {"plasma_frequency_eV": 8.21, "rms_fermi_velocity_1e5_m_per_s": 10.5, "resistivity_times_mean_free_path_1e-16_ohm_m2": 7.87, "lowest_plasma_frequency_eV": 8.02, "highest_plasma_frequency_eV": 8.3, "resistivity_times_mean_free_path_along_best_axis_1e-16_ohm_m2": 7.59, "resistivity_times_mean_free_path_along_worst_axis_1e-16_ohm_m2": 8.5}, "ground_state": {"method": "r²SCAN", "program": "dft", "energy_above_hull_meV_per_atom": 8, "magnetic_order": "none"}, "notes_on_the_results": {"notes": ["The plasma frequency is 8.30 eV in the ab plane and 8.02 along c, with a root mean square of 8.21. On their own k-mesh, these sums have 0.28 states per eV and atom at the Fermi level.", "The resistivity times λ is 7.59 × 10⁻¹⁶ Ω m² in the ab plane and 8.50 along c, with a harmonic mean of 7.87."]}, "run_times": {"this_property": ["r²SCAN single point with band energies, 43 runs (20 atoms, 256 k-points): from 9 s (bands at 45 k-points) to 1.8 min (bands at 474 k-points) on 16 vCPUs, summing to 26 min.", "BoltzTraP2, band interpolation and Boltzmann transport, 5 runs (20 atoms, 11 bands): from 8 s (45 irreducible k-points) to 27 s (1,404 irreducible k-points) on 4 vCPUs (AMD EPYC), summing to 84 s.", "BoltzTraP2, band interpolation and Boltzmann transport, 2 runs (20 atoms, 11 bands): 72 s (3,672 irreducible k-points) and 17 min (9,958 irreducible k-points) on 32 vCPUs (AMD EPYC).", "Together these used 17 vCPU-hours."]}}